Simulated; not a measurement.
{"formula": "Co2IrSb6", "space_group": "P-31m", "property": "relaxed structure and formation energy", "method": {"name": "r²SCAN", "program": "dft", "known_error": "On compounds other than oxides and halides in our tests, it missed measured formation enthalpies by 0.06 eV per atom and volumes by 1.6% on average. Its competing phases and elements may have used any of our builds. Put on one zero, their energies agreed within 0.13 meV per atom in nine of ten, but about one magnetic run in fifty ended in another state."}, "notes": ["A learned potential took the relaxation's first steps, and DFT finished it. No distortion of lower symmetry was looked for, except any that an order of spins or orbitals brings, so the crystal may be unstable against one.", "The values with spin–orbit coupling rest on a further run, with no atom moved. All the others leave it out.", "The hull is built from a list of measured and predicted phases of these elements, in the same method. Most of those were relaxed by a learned potential and then loosely by DFT, which in a few left the potential's cell as it was.", "In our tests the cohesive energies of 22 transition metals missed by 0.4 eV per atom on average, and a compound carries its elements' errors in proportion.", "The states at the Fermi level are averaged over about 0.1 eV.", "Our list of phases has no other structure of this formula, so none was compared.", "r²SCAN puts the magnetic metals Cr, Fe and Co too low in energy beside many of their compounds, so one that has been made can seem unstable, most of all where that element is among its competing phases. In our tests, the formation energies of CoSb, Co₂P, Zr₂Co, HfCo₂, FeGe, FeSi and Cr₃Si lay about 0.1 to 0.2 eV per atom above measured ones, but those of Pt's alloys with Cr or Fe (CrPt₃, FePt, FePt₃ and Fe₃Pt) lay about as far below."], "values": {"formation_energy_eV_per_atom": -0.103, "energy_above_hull_meV_per_atom": 139, "cohesive_energy_eV_per_atom": 3.64, "band_gap_eV": 0.0, "states_at_fermi_level_per_eV_per_atom": 0.49, "unenhanced_sommerfeld_coefficient_mJ_per_K2_per_mol_of_atoms": 1.14, "density_g_per_cm3": 8.92, "volume_Å3_per_atom": 21.53, "magnetic_order": "none", "formation_energy_with_spin_orbit_eV_per_atom": -0.1, "band_gap_with_spin_orbit_eV": 0.0, "states_at_fermi_level_with_spin_orbit_per_eV_per_atom": 0.49, "dimensions_of_bonding": 3, "is_polar": false, "nearest_neighbours_Å": {"Co–Sb": 2.5, "Ir–Sb": 2.63}, "neighbours": {"Co": "6 Sb at 2.50 Å [octahedron, angles 81 to 96°]", "Ir": "6 Sb at 2.63 Å [octahedron, angles 82 to 98°]", "Sb": "2 Co at 2.50 Å and 1 Ir at 2.63 Å"}, "shortest_distances_of_other_pairs_Å": {"Sb–Sb": 3.25, "Co–Co": 3.81}, "lowest_mixture_of_other_formulas": [{"formula": "IrSb3", "space_group": "Im-3", "share_of_atoms": 0.444, "formation_energy_eV_per_atom": -0.403, "structure_is_from": "the Materials Project"}, {"formula": "CoSb3", "space_group": "Im-3", "share_of_atoms": 0.444, "formation_energy_eV_per_atom": -0.142, "structure_is_from": "the Materials Project"}, {"formula": "Co", "share_of_atoms": 0.111}], "energy_above_that_mixture_meV_per_atom": 139}, "structure": {"cell": {"a": 6.599, "c": 5.137}, "sites": [["Co", "2c", "1/3", "2/3", 0], ["Ir", "1b", 0, 0, 0.5], ["Sb", "6k", 0.3483, 0, 0.2496]], "relaxed_in": "r²SCAN", "before_relaxation": {"source": "a calculated one from the Alexandria database", "space_group": "P-31m", "cell": {"a": 6.63, "c": 5.191}, "sites": [["Co", "2c", "1/3", "2/3", 0], ["Ir", "1b", 0, 0, 0.5], ["Sb", "6k", 0.3483, 0, 0.2503]]}}, "notes_on_the_results": {"notes": ["The formation energy is relative to ferromagnetic fcc Co (lower in r²SCAN than its usual form), fcc Ir and rhombohedral Sb.", "No lower state came from starting with parallel or opposed spins."]}, "run_times": {"relaxation_and_ground_state": ["The learned potential PET-OMat, first guess at the structure, which DFT may not use (9 atoms): 11 s on 4 vCPUs (AMD EPYC).", "r²SCAN single point, 11 runs: from 10 s (9 atoms, 162 k-points, light settings) to 56 s (18 atoms, 81 k-points, spin-polarised, light settings) on 4 vCPUs (Intel Xeon), summing to 4.6 min.", "r²SCAN single point, 2 runs (18 atoms, spin-polarised, light settings): 41 s (144 k-points) and 66 s (126 k-points) on 16 vCPUs (Intel Xeon).", "r²SCAN relaxation (9 atoms, 288 k-points, 7 steps): 17 s on 16 vCPUs (Intel Xeon).", "r²SCAN single point with band energies (9 atoms, 288 k-points, bands at 157 k-points): 12 s on 16 vCPUs (Intel Xeon).", "r²SCAN single point with density of states (9 atoms, 96 k-points, 768-point k-mesh for the density of states): 24 s on 4 vCPUs (Intel Xeon).", "r²SCAN+SOC single point with density of states (9 atoms, 96 k-points, 768-point k-mesh for the density of states): 31 s on 16 vCPUs (Intel Xeon).", "Together these used 65 vCPU-minutes."]}}